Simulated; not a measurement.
{"formula": "CoRhF6", "space_group": "P-1", "property": "relaxed structure and formation energy", "method": {"name": "r²SCAN+U (U = 2.3 eV on Co)", "program": "dft", "known_error": "On oxides and halides with a U in our tests, it missed measured formation enthalpies by 0.03 eV per atom and volumes by 1% on average. Its competing phases and elements may have used one too. Put on one zero, their energies agreed within 0.13 meV per atom in nine of ten, but about one magnetic run in fifty ended in another state."}, "notes": ["The hull is built from a list of measured and predicted phases of these elements, in the same method. Most of those were relaxed by a learned potential and then loosely by DFT, which in a few left the potential's cell as it was.", "The energies of the metals with a U, and of O₂, F₂ and Cl₂, each have a shift that is fitted to measured formation enthalpies.", "In our tests on fluorides of Cr and Co, the method favoured the metal's higher valence by about 0.2 eV per metal atom, which bears on the energy above the hull.", "A label such as F1 counts that element's sites, in the structure's order.", "The formation energy is relative to Co's fitted energy, fcc Rh and F₂'s fitted energy.", "Its gap is called direct or indirect in the zone of the magnetic cell, which is twice as large as the crystal's primitive cell and folds its bands.", "The calculation leaves out spin–orbit coupling, which is strong on Rh, and can change or remove the moments, and with them the order and any gap.", "r²SCAN+U can choose the wrong magnetic order, or give one to a crystal that really has none.", "With a U, an order of the d orbitals can distort a crystal far more than it really does."], "caution": "Some of these results are doubtful; see the notes after them.", "values": {"formation_energy_eV_per_atom": -1.981, "energy_above_hull_meV_per_atom": 0, "band_gap_eV": 0.29, "gap_is_direct": false, "least_direct_gap_eV": 0.35, "density_g_per_cm3": 4.72, "volume_Å3_per_atom": 12.14, "magnetic_order": "antiferromagnetic", "kind_of_order_is_decided_in_this_method": false, "net_moment_μB_per_formula_unit": 0.0, "dimensions_of_bonding": 3, "is_polar": false, "nearest_neighbours_Å": {"Rh–F": 1.91, "Co–F": 1.97}, "neighbours": {"Co": "6 F (2 at 1.97, 2 at 2.02 and 2 at 2.03 Å) [CoF₆ octahedron]", "Rh": "6 F (4 at 1.91 and 2 at 1.96 Å) [RhF₆ octahedron]", "F1": "1 Rh at 1.91 Å and 1 Co at 2.02 Å (Rh–F–Co 137°)", "F2": "1 Rh at 1.91 Å and 1 Co at 2.03 Å (Rh–F–Co 137°)", "F3": "1 Rh at 1.96 Å and 1 Co at 1.97 Å (Rh–F–Co 136°)"}, "shortest_distances_of_other_pairs_Å": {"Co–Rh": 3.65}, "lowest_mixture_of_other_formulas": [{"formula": "CoF3", "space_group": "C2/c", "share_of_atoms": 0.5, "formation_energy_eV_per_atom": -2.131}, {"formula": "RhF3", "space_group": "R-3c", "share_of_atoms": 0.5, "formation_energy_eV_per_atom": -1.827, "structure_is_from": "the Materials Project"}], "energy_above_that_mixture_meV_per_atom": -2}, "structure": {"cell": {"a": 4.939, "b": 4.99, "c": 5.335, "alpha": 62.79, "beta": 62.55, "gamma": 60.72}, "sites": [["Co", "1a", 0, 0, 0], ["Rh", "1h", 0.5, 0.5, 0.5], ["F", "2i", 0.1134, 0.7377, 0.7444], ["F", "2i", 0.2597, 0.5972, 0.2551], ["F", "2i", 0.3981, 0.1069, 0.7483]], "relaxed_in": "r²SCAN+U (U = 2.3 eV on Co)", "before_relaxation": {"source": "a calculated one from the Open Quantum Materials Database", "space_group": "R-3", "cell": {"a": 4.784, "c": 13.285}, "sites": [["Co", "3a", 0, 0, 0], ["Rh", "3b", 0, 0, 0.5], ["F", "18f", 0.0008, 0.3375, 0.4159]]}}, "notes_on_the_results": {"notes": ["DFT reaches this structure both by itself and after a learned potential has taken the relaxation's first steps. No distortion of lower symmetry was looked for, except any that an order of spins or orbitals brings, so the crystal may be unstable against one.", "The lowest orders lie so close that the rougher and the final runs rank them differently, so the kind of order isn't decided.", "The crystal's relaxation began in space group R-3 with 8 atoms in the primitive cell, and didn't keep that symmetry.", "Through its 6 F, Co shares corners with 6 Rh. Through its 6 F, Rh shares corners with 6 Co.", "No other structure of this formula was found to lie lower.", "Occupations of the d shells' natural orbitals, out of 1 for each spin, with U = 2.3 eV on Co: Co, majority 1.00 × 2, 0.99, 0.98 × 2 and minority 0.99, 0.92, 0.10, 0.09, 0.04.", "The electrons with a U may settle in several states, and this is the lowest that a search found in this cell. The orbitals with a U have less symmetry than the starting structure, and the atoms were free to follow.", "The crystal has moments on Rh, which has no U, and in our tests on such compounds so narrow a gap in r²SCAN+U was typically a seventh of HSE06's."]}, "run_times": {"relaxation_and_ground_state": ["The learned potential PET-OMat, first guess at the structure, which DFT may not use (8 atoms): 10 s on 4 vCPUs (AMD EPYC).", "r²SCAN+U single point, 24 runs: from 9 s (8 atoms, 5×5×5 k-mesh, light settings) to 37 s (8 atoms, 5×5×5 k-mesh, spin-polarised, light settings) on 4 vCPUs (AMD EPYC), summing to 7.0 min.", "r²SCAN+U single point, 15 runs (spin-polarised): from 12 s (16 atoms, 72 k-points, light settings) to 61 s (16 atoms, 75 k-points, light settings) on 16 vCPUs (AMD EPYC), summing to 7.1 min.", "r²SCAN+U search for the lowest filling of the orbitals, 5 runs (spin-polarised, light settings): from 61 s to 2.0 min (both of those: 8 atoms, 3×3×3 k-mesh) on 4 vCPUs (AMD EPYC), summing to 7.2 min.", "r²SCAN+U relaxation, 10 runs: from 12 s (8 atoms, 5×5×5 k-mesh, spin-polarised, 5 steps) to 63 s (8 atoms, 6×6×6 k-mesh, spin-polarised, 20 steps) on 16 vCPUs (AMD EPYC), summing to 6.3 min.", "r²SCAN+U relaxation (8 atoms, 100 k-points, spin-polarised, 5 steps): 23 s on 4 vCPUs (AMD EPYC).", "r²SCAN+U single point (8 atoms, 100 k-points, spin-polarised): 10 s on 4 vCPUs (AMD EPYC).", "r²SCAN+U single point (8 atoms, 480 k-points, spin-polarised): 2.9 min on 16 vCPUs (AMD EPYC).", "r²SCAN+U single point with band energies, 3 runs (16 atoms, 200 k-points, spin-polarised): from 20 s (bands at 15 k-points) to 35 s (bands at 293 k-points) on 16 vCPUs (AMD EPYC), summing to 79 s.", "Together these used 5.7 vCPU-hours."]}}